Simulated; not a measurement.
{"formula": "Cs3LiBr4", "space_group": "Pnma", "property": "relaxed structure and formation energy", "method": {"name": "r²SCAN+rVV10", "program": "dft"}, "notes": ["A learned potential took the relaxation's first steps, and DFT finished it. No distortion of lower symmetry was looked for, except any that an order of spins or orbitals brings, so the crystal may be unstable against one.", "The hull is built from a list of measured and predicted phases of these elements, in the same method. Most of those were relaxed by a learned potential and then loosely by DFT, which in a few left the potential's cell as it was.", "A label such as Cs1 counts that element's sites, in the structure's order.", "The formation energy is relative to bcc Cs, bcc Li and solid Br₂.", "The gap of a halide in r²SCAN+rVV10 is typically 25 to 35% too narrow, by our tests."], "values": {"formation_energy_eV_per_atom": -1.956, "energy_above_hull_meV_per_atom": 23, "cohesive_energy_eV_per_atom": 3.19, "band_gap_eV": 4.85, "gap_is_direct": true, "least_direct_gap_eV": 4.85, "density_g_per_cm3": 3.99, "volume_Å3_per_atom": 37.73, "magnetic_order": "none", "dimensions_of_bonding": 3, "is_polar": false, "nearest_neighbours_Å": {"Li–Br": 2.49, "Cs–Br": 3.45}, "neighbours": {"Cs1": "7 Br at 3.45 to 3.96 Å", "Cs2": "8 Br at 3.50 to 4.20 Å, 1 Li at 3.92 Å and 2 Cs at 4.21 and 4.27 Å", "Li": "4 Br (2 at 2.49, 1 at 2.51 and 1 at 2.54 Å) [LiBr₄ tetrahedron, angles 102 to 125°]", "Br1": "1 Li at 2.51 Å and 5 Cs (1 at 3.45, 2 at 3.50 and 2 at 3.57 Å)", "Br2": "1 Li at 2.54 Å and 6 Cs at 3.60 to 3.79 Å", "Br3": "1 Li at 2.49 Å and 6 Cs at 3.60 to 4.20 Å"}, "lowest_mixture_of_other_formulas": [{"formula": "Cs3Li2Br5", "space_group": "Imm2", "share_of_atoms": 0.625, "formation_energy_eV_per_atom": -1.931, "structure_is_from": "the Materials Project"}, {"formula": "CsBr", "space_group": "Pm-3m", "share_of_atoms": 0.375, "formation_energy_eV_per_atom": -2.06, "structure_is_from": "the Materials Project"}], "energy_above_that_mixture_meV_per_atom": 23}, "structure": {"cell": {"a": 9.944, "b": 11.864, "c": 10.234}, "sites": [["Cs", "4c", 0.1196, 0.25, 0.0864], ["Cs", "8d", 0.0267, 0.543, 0.2993], ["Li", "4c", 0.2163, 0.25, 0.5172], ["Br", "4c", 0.2158, 0.25, 0.7621], ["Br", "4c", 0.4815, 0.25, 0.0808], ["Br", "8d", 0.1813, 0.5633, 0.966]], "relaxed_in": "r²SCAN+rVV10", "before_relaxation": {"source": "a calculated one from the Alexandria database", "space_group": "Pnma", "cell": {"a": 10.175, "b": 12.262, "c": 10.628}, "sites": [["Cs", "4c", 0.1235, 0.25, 0.0799], ["Cs", "8d", 0.0407, 0.5465, 0.2951], ["Li", "4c", 0.2178, 0.25, 0.5164], ["Br", "4c", 0.2033, 0.25, 0.7565], ["Br", "4c", 0.489, 0.25, 0.0854], ["Br", "8d", 0.1746, 0.5684, 0.9617]]}}, "notes_on_the_results": {"notes": ["Another structure of this formula, one built by analogy in space group P2_1/m, lies 25 meV per atom above the crystal.", "No moments survive from a start with parallel spins.", "The band gap is direct, at Γ."], "on_the_method": {"known_error": "On compounds with a large volume per atom in our tests, it missed measured formation enthalpies by 0.06 eV per atom and volumes by 1.7% on average. Its competing phases and elements may have used any of our builds. Put on one zero, their energies agreed within 0.13 meV per atom in nine of ten, but about one magnetic run in fifty ended in another state."}}, "run_times": {"relaxation_and_ground_state": ["The learned potential PET-MAD, first guess at the structure, which DFT may not use (32 atoms): 14 s on 4 vCPUs (Intel Xeon).", "r²SCAN+rVV10 single point (32 atoms, 8 k-points, spin-polarised): 13 s on 16 vCPUs (Intel Xeon).", "r²SCAN+rVV10 relaxation, 2 runs (32 atoms): 25 s (36 k-points, 2 steps) and 27 s (8 k-points, 6 steps) on 16 vCPUs (Intel Xeon).", "r²SCAN+rVV10 single point with band energies, 2 runs (32 atoms, 8 k-points): 8 s (bands at 4 k-points) and 60 s (bands at 46 k-points) on 16 vCPUs (Intel Xeon).", "Together these used 36 vCPU-minutes."]}}